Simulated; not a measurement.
{"formula": "TlSbO3", "space_group": "R-3", "property": "Seebeck coefficient against doping and temperature", "of": {"carriers": "electrons"}, "method": {"name": "Boltzmann equation at a constant relaxation time, on r²SCAN's bands with spin–orbit coupling and without rVV10", "program": "The DFT code and BoltzTraP2 26.3.1", "known_error": "In our only tests with gaps over 1 eV in r²SCAN, on three oxides and TiCoSb, whose gaps reach 2.2 eV, it fell short of all 14 measured coefficients, typically by a third."}, "notes": ["BoltzTraP2 interpolated the bands from 191 k-points that symmetry leaves distinct, and misses further points near the edges by about 1 meV.", "Each mass is that of one parabolic band with as many electrons and the same conductivity or Seebeck coefficient.", "The values without an axis are for grains of all orientations side by side.", "While one sign of carrier conducts, the coefficient depends on how the relaxation time changes with energy, and not on its length. The second set of values has scattering in proportion to the density of states, which in doped crystals missed measurements by more, nearly always falling short, and sometimes had the wrong sign.", "Doping only moves the Fermi level in the static crystal's bands, which is crude at 10²¹ per cm³. Phonon drag and polarons are left out, and whether the crystal can be so doped or so heated isn't calculated.", "The remaining notes are on the crystal's structure and ground state.", "The gap in r²SCAN+rVV10 is typically 20 to 30% too narrow, by our tests."], "caution": "Some of these results are doubtful; see the notes after them.", "structure": {"cell": {"a": 5.322, "c": 21.064}, "sites": [["Tl", "6c", 0, 0, 0.1248], ["Sb", "6c", 0, 0, 0.3335], ["O", "18f", -0.0001, 0.381, 0.0526]], "relaxed_in": "r²SCAN+rVV10", "starting_structure": "a calculated one from the Materials Project"}, "values": {"net_doping_per_cm3": [1e+18, 1e+19, 1e+20, 1e+21], "seebeck_coefficient_microvolt_per_K": {"300 K": [-642, -444, -246, -63], "600 K": [-705, -507, -308, -118], "900 K": [-746, -547, -349, -156]}, "seebeck_coefficient_with_scattering_by_density_of_states_microvolt_per_K": {"300 K": [-652, -453, -257, -57], "600 K": [-700, -501, -302, -88], "900 K": [-720, -522, -322, -115]}, "seebeck_coefficient_by_axis_microvolt_per_K": {"a": {"300 K": [-647, -449, -251, -72], "600 K": [-719, -520, -322, -133], "900 K": [-762, -564, -366, -171]}, "c": {"300 K": [-637, -438, -240, -51], "600 K": [-689, -491, -292, -96], "900 K": [-723, -524, -326, -131]}}, "conductivity_over_relaxation_time_1e18_per_ohm_m_s": {"300 K": [0.017, 0.17, 1.7, 20], "600 K": [0.019, 0.19, 1.9, 21], "900 K": [0.02, 0.2, 2.0, 21]}, "conductivity_over_relaxation_time_by_axis_1e18_per_ohm_m_s": {"a": {"300 K": [0.013, 0.13, 1.3, 17], "600 K": [0.015, 0.15, 1.5, 19], "900 K": [0.017, 0.17, 1.7, 20]}, "c": {"300 K": [0.026, 0.26, 2.6, 26], "600 K": [0.026, 0.26, 2.6, 25], "900 K": [0.025, 0.25, 2.5, 23]}}, "fermi_level_above_the_conduction_band_bottom_eV": {"300 K": [-0.14, -0.08, -0.02, 0.13], "600 K": [-0.31, -0.19, -0.07, 0.12], "900 K": [-0.5, -0.32, -0.14, 0.1]}, "conductivity_mass_in_electron_masses": {"300 K": [1.6, 1.6, 1.6, 1.4], "600 K": [1.5, 1.5, 1.5, 1.4], "900 K": [1.4, 1.4, 1.4, 1.4]}, "seebeck_mass_in_electron_masses": {"300 K": [3.2, 3.1, 3.0, 2.1], "600 K": [2.6, 2.6, 2.5, 2.2], "900 K": [2.4, 2.3, 2.3, 2.2]}, "highest_power_factor_over_relaxation_time_1e10_W_per_m_K2_s": {"300 K": 12, "600 K": 29, "900 K": 51}, "doping_at_that_power_factor_per_cm3": {"300 K": 3e+20, "600 K": 7e+20, "900 K": 1e+21}, "seebeck_coefficient_at_that_power_factor_microvolt_per_K": {"300 K": -161, "600 K": -141, "900 K": -156}, "gap_of_these_bands_eV": 2.71}, "ground_state": {"method": "r²SCAN+rVV10", "program": "dft", "energy_above_hull_meV_per_atom": 0, "magnetic_order": "none"}, "notes_on_the_results": {"notes": ["The bands have a gap of 2.71 eV, against a gap of 2.79 eV without spin–orbit coupling.", "Within 0.3 eV of their bottom, the conduction bands have minima at a point near k = (0.15, −0.01, 1.42) (one valley) and at a point near k = (0.35, 0.26, 0.37) (6 valleys, 0.25 eV higher). Here k is in the reciprocal axes of the conventional cell. Valleys with a barrier of under 15 meV between them count as one.", "The highest power factor is sought among the dopings of 10¹⁷ to 10²¹ per cm³ that give the coefficient the carriers' own sign, and leave the Fermi level within 0.5 eV of the gap. At 900 K it is still rising at one of those limits."]}, "run_times": {"this_property": ["r²SCAN single point, 2 runs (10 atoms): 6 s (81 k-points) and 9 s (245 k-points) on 4 vCPUs (AMD EPYC).", "r²SCAN single point with band energies, 2 runs (10 atoms, 81 k-points): 7 s (bands at 18 k-points) and 10 s (bands at 69 k-points) on 4 vCPUs (AMD EPYC).", "r²SCAN+SOC single point with band energies, 3 runs (10 atoms, 81 k-points): from 10 s (bands at 27 k-points) to 25 s (bands at 157 k-points) on 16 vCPUs (Intel Xeon), summing to 54 s.", "BoltzTraP2, band interpolation and Boltzmann transport (10 atoms, 4 bands, 191 irreducible k-points): 5 s on 4 vCPUs (AMD EPYC).", "BoltzTraP2, band interpolation and search for valleys (10 atoms, 4 bands, 191 irreducible k-points): 3 s on 4 vCPUs (AMD EPYC).", "Together these used 17 vCPU-minutes."]}}